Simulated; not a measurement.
{"formula": "Cs2CrCl4", "space_group": "I4/mmm", "property": "surface energy and work function", "of": {"face": "(1 0 1)", "termination": "half a plane of Cl, with Cs at 0.70 Å beneath it as cut"}, "method": {"name": "r²SCAN+rVV10 on a slab", "program": "dft", "known_error": "In our r²SCAN tests on four faces of Fe and Ni, work functions were 0.25 to 1.0 eV too low, and Fe's mean surface energy matched measurement; other magnets' are untested."}, "notes": ["The slab was started in the crystal's magnetic order, and no other was tried at the face.", "The surface stress is rough: in our test on one face of a metal, it went from 0.8 to 1.9 N/m with the mesh and the thickness.", "The moments are sizes, for each element's outermost atoms, however deep those lie. Each is within a sphere whose radius is about 0.4 of its atom's shortest bond, so a change in that bond at the face changes the value by that alone.", "The cut leaves half of one plane on each side, and a face that ends in a whole plane can have very different values.", "The cut breaks 18.2 Cs–Cl (3.47 to 3.59 Å) and 2.3 Cr–Cl (2.53 Å) bonds per nm², for the two new faces together.", "In r²SCAN+U+rVV10 (U = 1 eV on Cr) the crystal is a metal. Here it's relaxed and cut without the U, which our slabs keep only for closed shells, or for magnets with a clear gap. The slab's d or f electrons may still have settled in other orbitals than the crystal's, which isn't checked directly.", "The slab's atoms weren't shaken in DFT, so any distortion that orders the orbitals at the face may have been missed. In our tests with a U on six faces whose ions have a choice of orbitals, shaking lowered two surface energies, by 12 and 23%.", "The slab is bare and stoichiometric. A learned potential (PET-OMat) chose its cut and starting positions, from which r²SCAN+rVV10 relaxed it, with its middle held. A reconstruction may have been missed, and no other thickness was tried.", "The remaining notes are on the crystal's structure and ground state.", "A real form can lie above another if it is made at high pressure or temperature. DFT can also misrank two forms, as r²SCAN puts rutile above anatase, and hcp Co above bcc.", "Without a U, r²SCAN+rVV10 can turn an insulating oxide or halide with moments into a metal.", "r²SCAN+rVV10 can give a metal moments that are too large, or that the real one lacks, and can choose the wrong order."], "caution": "Some of these results are doubtful; see the notes after them.", "values": {"surface_energy_J_per_m2": 0.35, "work_function_eV": 3.06, "tensile_surface_stress_averaged_over_directions_N_per_m": 0.1, "outer_atoms_move_out_from_slab_middle_A": {"Cl": -0.14}, "moment_within_spheres_of_topmost_atoms_μB": {"Cr": 3.42}, "their_moment_within_spheres_in_the_crystal_μB": {"Cr": 3.49}}, "structure": {"cell": {"a": 5.069, "c": 16.549}, "sites": [["Cs", "4e", 0, 0, 0.3566], ["Cr", "2a", 0, 0, 0], ["Cl", "4c", 0, 0.5, 0], ["Cl", "4e", 0, 0, 0.1473]], "relaxed_in": "r²SCAN+rVV10", "starting_structure": "a calculated one from the Materials Project", "slab": {"atoms": 42, "thickness_A": 14.5, "surface_cell": {"a": 9.02, "b": 10.14, "gamma": 73.7}}}, "ground_state": {"method": "r²SCAN+rVV10", "program": "dft", "energy_above_hull_meV_per_atom": 9, "magnetic_order": "ferromagnetic", "kind_of_order_is_decided_in_this_method": false}, "notes_on_the_results": {"notes": ["The slab has a gap of 0.11 eV, at whose middle the Fermi level is taken.", "The atoms of so soft a crystal can stay where the learned potential left them, with forces under the limit, so the outer atoms' moves are unsure.", "The remaining notes are on the crystal's structure and ground state.", "The crystal lies 9 meV per atom above another structure of this formula, one built by analogy with a form of Rb₂CrCl₄, in space group Cmce.", "The magnetic order is undecided, since the lowest states are too close to rank with confidence.", "The Cr ions lie on a symmetry axis and, by a rough count from the net moment, may have their d level partly filled, and no run started from a Jahn–Teller distortion that alternates from ion to ion. So r²SCAN+rVV10 could have missed a gap that needs such a distortion, or an order of the orbitals or charges."]}, "run_times": {"this_property": ["The learned potential PET-OMat, first guess at the structure, which DFT may not use (7 atoms): 7 s on 4 vCPUs (Intel Xeon).", "The learned potential PET-OMat, screening and relaxations of candidate slabs, 3 runs (at most 96 atoms): from 52 s (1 face) to 2.1 min (13 faces) on 16 vCPUs (Intel Xeon), summing to 4.1 min.", "r²SCAN+rVV10 relaxation in a fixed cell, 3 runs (spin-polarised, cell with vacuum): from 24 s (14 atoms, 64 k-points, 3 steps) to 4.5 min (42 atoms, 16 k-points, 5 steps) on 16 vCPUs (Intel Xeon), summing to 6.1 min.", "r²SCAN+rVV10 single point, 6 runs (spin-polarised): from 15 s (14 atoms, 121 k-points, cell with vacuum) to 4.2 min (42 atoms, 36 k-points, cell with vacuum) on 16 vCPUs (Intel Xeon), summing to 10 min.", "r²SCAN+rVV10 single point with band energies, 2 runs (spin-polarised, cell with vacuum): 2.9 min (21 atoms, 64 k-points, bands at 15 k-points) and 5.3 min (42 atoms, 36 k-points, bands at 14 k-points) on 16 vCPUs (Intel Xeon).", "Together these used 7.6 vCPU-hours.", "These runs were for 3 cuts of its faces together."]}}